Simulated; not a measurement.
{"formula": "Cs6BrCl5", "space_group": "C2/m", "property": "electric field gradients and quadrupole couplings", "method": {"name": "r²SCAN+rVV10", "program": "dft", "known_error": "In our tests on 74 crystals, 83 quadrupole couplings of various elements lay typically 10% from the measured ones, and within 25% four times in five, though small ones can be far off."}, "notes": ["The gradients are for atoms at rest. Vzz is the tensor's principal value of largest size. A coupling is the size of eQVzz/h, for the isotope's tabulated quadrupole moment Q (Stone, IAEA, INDC(NDS)-0833, 2021). A site's number counts its element's sites in the structure's order.", "The remaining notes are on the crystal's structure and ground state.", "The gap of a halide in r²SCAN+rVV10 is typically 25 to 35% too narrow, by our tests."], "caution": "Some of these results are doubtful; see the notes after them.", "values": {"sites": {"Cs1": {"Vzz_1e21_V_per_m2": -0.79, "asymmetry": 0.93, "isotope": "133Cs", "quadrupole_coupling_size_MHz": 0.066, "highest_NQR_line_MHz": 0.013}, "Cs2": {"Vzz_1e21_V_per_m2": -0.8, "asymmetry": 0.53, "isotope": "133Cs", "quadrupole_coupling_size_MHz": 0.066, "highest_NQR_line_MHz": 0.014}, "Br": {"Vzz_1e21_V_per_m2": -0.22, "asymmetry": 0.09, "isotope": "79Br", "quadrupole_coupling_size_MHz": 1.67, "highest_NQR_line_MHz": 0.837}, "Cl1": {"Vzz_1e21_V_per_m2": -0.39, "asymmetry": 0.81, "Vzz_axis": "towards a neighbouring Cs", "isotope": "35Cl", "quadrupole_coupling_size_MHz": 0.765, "highest_NQR_line_MHz": 0.422}, "Cl2": {"Vzz_1e21_V_per_m2": 0.139, "asymmetry": 0.2, "Vzz_axis": "at 60° to its shortest bond (to Cs)", "isotope": "35Cl", "quadrupole_coupling_size_MHz": 0.274, "highest_NQR_line_MHz": 0.138}, "Cl3": {"Vzz_1e21_V_per_m2": 0.23, "asymmetry": 0.07, "Vzz_axis": "at 77° to its shortest bond (to Cs)", "isotope": "35Cl", "quadrupole_coupling_size_MHz": 0.457, "highest_NQR_line_MHz": 0.229}}}, "structure": {"cell": {"a": 8.542, "b": 14.794, "c": 8.54, "beta": 109.5}, "sites": [["Cs", "4i", 0.257, 0, 0.7467], ["Cs", "8j", 0.2443, 0.3294, 0.7455], ["Br", "2a", 0, 0, 0], ["Cl", "2d", 0, 0.5, 0.5], ["Cl", "4g", 0, 0.3325, 0], ["Cl", "4h", 0, 0.1637, 0.5]], "relaxed_in": "r²SCAN+rVV10", "starting_structure": "a calculated one from the Alexandria database"}, "ground_state": {"method": "r²SCAN+rVV10", "program": "dft", "energy_above_hull_meV_per_atom": 41, "magnetic_order": "none"}, "notes_on_the_results": {"notes": ["By Löwdin's projections, Cl1's p orbital along the axis of Vzz holds 1.83 electrons, and the two across it 1.83 each on average; Cl2's p orbital along the axis of Vzz holds 1.83 electrons, and the two across it 1.83 each on average; Cl3's p orbital along the axis of Vzz holds 1.83 electrons, and the two across it 1.83 each on average. These counts move charge from anions to cations, so they compare only between sites with like neighbours, and to about 0.03 electron. In our tests an imbalance of under 0.2 electron followed the gradient poorly.", "Where the asymmetry is near 1, Vzz's sign and axis say little."]}, "run_times": {"this_property": ["r²SCAN+rVV10 single point with electric field gradients (12 atoms, 100 k-points): 14 s on 16 vCPUs (Intel Xeon).", "r²SCAN+rVV10 single point (12 atoms, 100 k-points): 20 s on 16 vCPUs (Intel Xeon).", "Together these used 9.1 vCPU-minutes."]}}